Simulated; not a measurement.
{"formula": "NaFeO2", "space_group": "R-3m", "property": "relaxed structure and formation energy", "method": {"name": "r²SCAN+U (U = 2.5 eV on Fe)", "program": "dft", "known_error": "On oxides and halides with a U in our tests, it missed measured formation enthalpies by 0.03 eV per atom and volumes by 1% on average. Its competing phases and elements may have used one too. Put on one zero, their energies agreed within 0.13 meV per atom in nine of ten, but about one magnetic run in fifty ended in another state."}, "notes": ["A learned potential took the relaxation's first steps, and DFT finished it. No distortion of lower symmetry was looked for, except any that an order of spins or orbitals brings, so the crystal may be unstable against one.", "The hull is built from a list of measured and predicted phases of these elements, in the same method. Most of those were relaxed by a learned potential and then loosely by DFT, which in a few left the potential's cell as it was.", "The energies of the metals with a U, and of O₂, F₂ and Cl₂, each have a shift that is fitted to measured formation enthalpies.", "The formation energy is relative to bcc Na, Fe's fitted energy and O₂'s fitted energy.", "Its gap is called direct or indirect in the zone of the magnetic cell, which is twice as large as the crystal's primitive cell and folds its bands.", "In our tests on oxides, the gap in r²SCAN with a U missed measured ones by 0.5 eV on average, and was about as often too wide as too narrow.", "r²SCAN+U can choose the wrong magnetic order, or give one to a crystal that really has none."], "structure": {"cell": {"a": 3.029, "c": 16.04}, "sites": [["Na", "3a", 0, 0, 0], ["Fe", "3b", 0, 0, 0.5], ["O", "6c", 0, 0, 0.2344]], "relaxed_in": "r²SCAN+U (U = 2.5 eV on Fe)", "before_relaxation": {"source": "a calculated one from the Materials Project", "space_group": "R-3m", "cell": {"a": 3.018, "c": 16.011}, "sites": [["Na", "3a", 0, 0, 0], ["Fe", "3b", 0, 0, 0.5], ["O", "6c", 0, 0, 0.2349]]}}, "values": {"formation_energy_eV_per_atom": -1.797, "energy_above_hull_meV_per_atom": 0, "band_gap_eV": 1.93, "gap_is_direct": false, "least_direct_gap_eV": 2.07, "density_g_per_cm3": 4.33, "volume_Å3_per_atom": 10.62, "magnetic_order": "antiferromagnetic", "kind_of_order_is_decided_in_this_method": true, "net_moment_μB_per_formula_unit": 0.0, "dimensions_of_bonding": 3, "is_polar": false, "nearest_neighbours_Å": {"Fe–O": 2.06, "Na–O": 2.36}, "neighbours": {"Na": "6 O at 2.36 Å [NaO₆ octahedron, angles 80 to 100°]", "Fe": "6 O at 2.06 Å [FeO₆ octahedron, angles 85 to 95°]", "O": "3 Fe at 2.06 Å and 3 Na at 2.36 Å"}, "shortest_distances_of_other_pairs_Å": {"Na–Na": 3.03, "Fe–Fe": 3.03, "Na–Fe": 3.19}, "lowest_mixture_of_other_formulas": [{"formula": "Na3Fe5O9", "space_group": "C2/c", "share_of_atoms": 0.654, "formation_energy_eV_per_atom": -1.76, "structure_is_from": "the Materials Project"}, {"formula": "Na7Fe3O8", "space_group": "P-1", "share_of_atoms": 0.346, "formation_energy_eV_per_atom": -1.717, "structure_is_from": "the Materials Project"}], "energy_above_that_mixture_meV_per_atom": -52}, "measured": ["The measured magnetic order is antiferromagnetic, in two-up, two-down stripes within the iron layers, at 3.5 K, by neutron diffraction, on a powder (McQueen et al., arXiv:cond-mat/0703195, 2007).", "The measured direction of the moments is along b, at 3.5 K, by neutron diffraction, on a powder (McQueen et al., arXiv:cond-mat/0703195, 2007).", "The measured linear thermal expansion is 10.7 × 10⁻⁶/K, along a, at 300 K, by synchrotron x-ray diffraction, on a powder (Kobayashi et al., Scientific Reports, 2018).", "The measured linear thermal expansion is 16.3 × 10⁻⁶/K, along c, at 300 K, by synchrotron x-ray diffraction, on a powder (Kobayashi et al., Scientific Reports, 2018).", "The measured hyperfine field of its Fe atoms is 45.5 T, at 4.2 K, by Mössbauer spectroscopy (quoted by Pissas et al., arXiv:cond-mat/0503662, 2005).", "The measured isomer shift of its Fe atoms is about 0.36 mm/s, against α-iron, at 295 K, by Mössbauer spectroscopy, on a powder (McAuliffe et al., Inorganic Chemistry, 2023).", "The measured quadrupole splitting of its Fe atoms is 0.46 mm/s, at 295 K, by Mössbauer spectroscopy, on a powder (McAuliffe et al., Inorganic Chemistry, 2023).", "The measured voltage against the metal of its Na atoms is 3.3 V, over 80 mAh/g, or about a third of the sodium (quoted by Anang et al., Materials, 2021).", "A real order can be non-collinear, or repeat over a longer distance than any of the few arrangements that are calculated.", "Measured on NaFeO2 (phase not stated): density 4.05 g/cm³.", "Measured: formation enthalpy -698 kJ/mol (trigonal, 298 K).", "Measured: saturation moment per atom 1.25 μB (in a saturating field, pulsed-field magnetization to 25 T).", "Measured on NaFeO2 (Pna21): volume 13.60 Å³/atom (diffraction)."], "notes_on_the_results": {"notes": ["Through its 6 O, Na shares edges with 6 Na and 6 Fe, and corners with 6 Fe. Through its 6 O, Fe shares edges with 6 Na and 6 Fe, and corners with 6 Na.", "Another structure of this formula, a measured one (COD 1008191) in space group Pna2_1, is level with the crystal, and its volume is about 28% larger.", "The relaxed crystal is itself among the listed phases, one from the Materials Project, and the Materials Project or the COD lists a sample in its space group.", "Occupations of the d shells' natural orbitals, out of 1 for each spin, with U = 2.5 eV on Fe: Fe, majority 1.00 × 3, 0.99 × 2 and minority 0.28 × 2, 0.08 × 3."]}, "run_times": {"relaxation_and_ground_state": ["r²SCAN+U single point, 14 runs: from 5 s (4 atoms, 256 k-points, light settings) to 13 s (16 atoms, 64 k-points, spin-polarised, light settings) on 4 vCPUs, summing to 2.0 min.", "r²SCAN+U single point (16 atoms, 400 k-points, spin-polarised): 14 s on 16 vCPUs (Intel Xeon).", "r²SCAN+U relaxation (4 atoms, 256 k-points, spin-polarised, 6 steps): 9 s on 4 vCPUs (Intel Xeon).", "r²SCAN+U relaxation (16 atoms, 60 k-points, spin-polarised, 5 steps): 7 s on 16 vCPUs (Intel Xeon).", "r²SCAN+U single point with band energies (8 atoms, 800 k-points, bands at 88 k-points, spin-polarised): 8 s on 16 vCPUs (Intel Xeon).", "r²SCAN+U single point with band energies, 2 runs (8 atoms, 800 k-points, spin-polarised): 10 s (bands at 27 k-points) and 10 s (bands at 11 k-points) on 4 vCPUs (Intel Xeon).", "Together these used 18 vCPU-minutes."]}}